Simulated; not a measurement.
{"material": "amorphous SiO₂/largely crystalline HfO₂ with an oxide layer of 50% Al and 50% P", "family": "dipole layers between amorphous silica and largely crystalline hafnia", "design": {"dopant": "P", "codopant": "Al", "share": 50}, "added_cations_1e14_per_cm2": {"Al": 3.63, "P": 3.63}, "method": "Learned potentials made this structure. NEP89 quenched the two films, and PET-MAD relaxed them, and then, with every mass set to 25 u, melted the middle of the stack at 5000 K, held it at 3200 K for 4.5 ps, cooled it to 1400 K in 9 ps and then to 100 K, and relaxed it. r²SCAN at 500 eV (PAW, Γ point, dipole correction) then relaxed it for up to 12 steps, towards 0.12 eV/Å. Atoms tagged 0 stayed where the potentials put them, and those tagged 2 moved as one body. The undoped stacks' and crystalline oxides' values were calculated beforehand in the DFT code, with the same PAW files. A threshold shift is the vacuum step of a blank, which is the same stack with a layer of HfO₂, less this stack's. In trials with P alone, no chain of bonds joined the silica to the hafnia in 3 of 16 cells. The shift of such a cell is that of two separate faces with the oxide between them, and not of a bonded gate stack.", "check_against_measurements": "This method missed its check: for six elements, differences between mean shifts were 0.32 V off, where 0.25 was allowed and predicting no change gives 0.44. That supports a large change's direction, and not its size. The other quantities are unchecked. Measured with Al alone, in other stacks: +40 mV for each 10¹⁴/cm² (Suarez-Segovia et al., IEEE Electron Device Letters), and +0.12 V for 0.56 nm of its oxide (Zheng et al., IEEE Transactions on Electron Devices, 2022). No measured shift was compared for P.", "limits": "There is no silicon channel, gate metal or fixed charge, and the layer was put at the interface by hand. The potentials have no explicit long-range electrostatics. PET-MAD's energies favour large dipoles more than r²SCAN's do, so it probably exaggerates differences between layers. The slab's free faces can set its gap. The melt's height is fixed by an assumed volume for each oxide, which the added thickness mostly repeats.", "note": "This is one small glass. Its step scatters from glass to glass by 0.6 to 1.2 V, depending on the layer, so only the mean of many is a prediction. A state's shares are as the DFT code divides it among the atoms, and another division would give other shares.", "zero_of_the_shifts": "The blank only adds HfO₂ to HfO₂, which should shift nothing, yet its vacuum step lies 0.26 ± 0.05 V from that of the stack with no layer, for an unknown cause. So the zero of these shifts is unsure by about that much, and those from the blank were mostly more negative than the measured ones. This layer's mean shift is negative from the blank and positive from the stack with no layer, so the calculation doesn't show which way it moves a threshold.", "threshold_shift_of_all_cells_V": {"mean": -0.025, "standard_error": 0.11, "cells": 124, "mean_from_the_stack_with_no_layer": 0.246}, "r2SCAN": {"vacuum_step_hafnia_less_silica_eV": -0.07, "slab_gap_eV": 4.21, "highest_filled_state_shares": {"O": 0.95, "Si": 0.0, "Hf": 0.04, "P": 0.0, "Al": 0.01}, "lowest_empty_state_shares": {"O": 0.42, "Si": 0.02, "Hf": 0.56, "P": 0.0, "Al": 0.0}, "threshold_shift_V": -1.836, "largest_force_left_eV_per_angstrom": 0.068, "dopants": {"Al": {"effective_coordination_number": 4.12, "oxygen_bond_angstrom": 1.789, "share_of_its_oxygens_on_Si": 0.12, "share_of_its_oxygens_on_Hf": 0.59}, "P": {"effective_coordination_number": 3.92, "oxygen_bond_angstrom": 1.538, "share_of_its_oxygens_on_Si": 0.27, "share_of_its_oxygens_on_Hf": 0.27}}, "Si_O_Si_bridges": 44, "oxygens_on_one_Si": 8, "O_O_bonds": 0}, "structure_from_the_learned_potentials": {"cell_angstrom": [10.5, 10.5, 30.0], "elements": "O O O O O Si O Si O O O O Si O Si O Si O Si O O O O Si O Si Si Si O Si O O O Si O Si Si O Si Si O O Si O O Si O Si O O O O O O O Si Si O O O O Si O O O O O O Si O O Si O Hf O O O O Hf Hf O O Hf O O Hf O O Hf O Hf O O O O O Hf O Hf O O O O O O O Hf O O O Hf Hf Hf O O Hf O Hf Hf O O O Hf Hf Hf O O O O O O Hf Hf Hf O O Hf O O O O O O Hf O P Al O O Al O P O O O Al P O O O O O O O P Al O O", "tags": "000101110101011001100000000101101110000000101101110011000101111110111101122221211211221121212222121122221221211221121212221111222112111211111212111111111111111111111111", "positions_angstrom": [[1.98, 3.914, 8.218], [7.871, 2.614, 8.336], [5.545, 5.747, 6.84], [5.53, 8.209, 10.76], [4.013, 0.08, 6.26], [4.751, 3.245, 12.635], [3.295, 5.83, 10.246], [1.859, 6.058, 11.063], [9.98, 6.447, 5.458], [7.802, 5.96, 12.405], [4.756, 4.007, 8.607], [4.997, 0.707, 10.479], [0.583, 4.335, 8.947], [7.344, 9.795, 9.528], [4.274, 8.658, 11.685], [0.914, 9.46, 9.197], [7.845, 2.907, 6.721], [3.518, 3.409, 13.624], [0.497, 9.0, 10.712], [8.814, 4.104, 6.2], [8.344, 1.584, 5.885], [6.611, 7.559, 8.517], [1.002, 4.284, 5.804], [5.262, 9.753, 6.876], [1.362, 9.98, 6.684], [8.335, 0.04, 6.408], [10.143, 5.045, 6.298], [8.259, 10.306, 10.743], [5.351, 8.254, 6.252], [5.16, 6.391, 15.54], [0.856, 2.225, 12.43], [2.798, 0.661, 8.511], [0.814, 5.039, 10.37], [5.656, 0.487, 11.993], [2.506, 1.256, 10.897], [9.176, 7.733, 6.096], [5.084, 4.227, 7.038], [10.095, 8.07, 7.393], [2.203, 3.553, 6.63], [0.196, 9.522, 7.749], [6.27, 3.27, 6.47], [4.989, 9.603, 8.463], [3.481, 0.315, 9.947], [9.394, 0.018, 7.663], [8.9, 1.243, 10.414], [4.513, 4.714, 10.062], [2.123, 1.965, 6.325], [2.85, 6.635, 13.705], [7.223, 0.058, 11.967], [6.095, 4.171, 12.746], [6.756, 10.362, 6.747], [8.835, 9.25, 5.479], [3.656, 7.522, 12.59], [4.834, 9.784, 12.689], [10.26, 2.956, 9.12], [2.582, 0.539, 6.912], [6.294, 7.138, 6.97], [3.237, 9.316, 10.589], [7.734, 7.048, 6.289], [3.964, 5.84, 14.603], [8.078, 3.765, 10.76], [7.024, 4.76, 11.544], [5.973, 5.359, 10.458], [1.992, 5.701, 12.656], [9.384, 9.136, 10.927], [10.331, 5.324, 7.901], [4.216, 3.517, 11.11], [1.141, 7.54, 10.971], [8.752, 2.68, 9.696], [5.414, 1.792, 12.845], [3.7, 4.014, 6.222], [6.106, 8.798, 9.381], [3.784, 2.346, 18.977], [1.834, 7.406, 23.014], [5.332, 0.723, 24.542], [0.084, 1.036, 22.716], [5.331, 3.53, 24.48], [5.317, 4.875, 19.725], [8.835, 2.156, 23.009], [5.364, 0.977, 19.092], [8.817, 2.62, 20.841], [1.832, 0.723, 24.537], [3.741, 3.752, 20.392], [8.712, 7.404, 14.176], [5.336, 8.783, 24.488], [5.335, 7.407, 23.019], [5.356, 0.362, 17.155], [0.12, 7.326, 19.041], [3.585, 10.072, 24.113], [1.848, 7.54, 20.921], [0.086, 10.074, 24.112], [8.69, 7.668, 20.895], [3.584, 1.038, 22.722], [8.835, 5.971, 24.539], [5.33, 5.97, 24.542], [7.088, 8.815, 22.537], [2.1, 1.101, 19.113], [0.084, 6.29, 22.72], [8.772, 0.926, 19.292], [5.258, 7.644, 20.941], [1.833, 5.97, 24.535], [3.584, 6.29, 22.719], [1.83, 3.53, 24.475], [7.084, 6.291, 22.727], [1.773, 2.15, 17.336], [3.578, 3.56, 22.525], [0.082, 4.819, 24.104], [3.628, 10.276, 18.927], [0.084, 8.81, 22.534], [1.607, 10.027, 20.338], [0.271, 3.454, 20.463], [3.58, 4.82, 24.106], [5.333, 2.156, 23.013], [0.106, 1.849, 19.259], [4.618, 7.862, 16.16], [7.085, 10.073, 24.118], [5.448, 2.51, 20.884], [1.833, 2.155, 23.006], [6.962, 8.728, 20.413], [1.837, 8.781, 24.483], [8.833, 3.532, 24.478], [0.079, 3.561, 22.521], [2.452, 7.759, 16.748], [6.086, 9.105, 17.153], [10.397, 8.831, 20.344], [5.405, 10.14, 20.607], [7.082, 3.564, 22.527], [7.084, 1.041, 22.728], [8.836, 8.782, 24.491], [1.366, 6.155, 17.413], [7.167, 10.041, 18.725], [7.082, 4.821, 24.111], [7.097, 3.696, 20.238], [3.556, 8.838, 20.375], [8.788, 10.214, 20.783], [8.839, 0.724, 24.539], [9.836, 5.685, 17.916], [2.042, 2.357, 20.85], [7.689, 5.071, 18.757], [6.351, 7.638, 18.589], [2.097, 4.854, 19.97], [3.593, 8.814, 22.532], [3.15, 7.546, 18.75], [8.835, 7.409, 23.019], [8.366, 4.917, 14.702], [0.535, 2.589, 16.547], [1.757, 6.535, 19.374], [1.013, 3.03, 15.156], [8.875, 7.065, 16.676], [6.143, 5.867, 18.436], [6.419, 6.59, 14.473], [8.768, 8.119, 15.589], [9.915, 9.931, 18.452], [10.142, 1.312, 16.429], [2.464, 0.838, 13.45], [2.026, 2.592, 13.849], [1.658, 0.949, 12.152], [7.466, 8.915, 15.742], [0.928, 10.116, 11.869], [9.913, 9.094, 15.554], [10.255, 3.764, 17.164], [7.119, 2.182, 18.931], [1.698, 9.522, 16.979], [2.016, 7.46, 14.783], [7.817, 6.057, 13.985], [0.078, 10.117, 16.833], [5.542, 5.54, 16.822], [9.97, 4.994, 19.73]]}, "structure_after_r2SCAN": {"cell_angstrom": [10.5, 10.5, 30.0], "elements": "O O O O O Si O Si O O O O Si O Si O Si O Si O O O O Si O Si Si Si O Si O O O Si O Si Si O Si Si O O Si O O Si O Si O O O O O O O Si Si O O O O Si O O O O O O Si O O Si O Hf O O O O Hf Hf O O Hf O O Hf O O Hf O Hf O O O O O Hf O Hf O O O O O O O Hf O O O Hf Hf Hf O O Hf O Hf Hf O O O Hf Hf Hf O O O O O O Hf Hf Hf O O Hf O O O O O O Hf O P Al O O Al O P O O O Al P O O O O O O O P Al O O", "tags": "000101110101011001100000000101101110000000101101110011000101111110111101122221211211221121212222121122221221211221121212221111222112111211111212111111111111111111111111", "positions_angstrom": [[1.98, 3.914, 8.218], [7.871, 2.614, 8.336], [5.545, 5.747, 6.84], [5.6, 8.261, 10.76], [4.013, 0.08, 6.26], [4.81, 3.288, 12.622], [3.296, 5.835, 10.177], [1.879, 6.071, 11.022], [9.98, 6.447, 5.458], [7.879, 6.02, 12.246], [4.756, 4.007, 8.607], [5.044, 0.724, 10.447], [0.583, 4.335, 8.947], [7.387, 9.807, 9.492], [4.307, 8.685, 11.636], [0.914, 9.46, 9.197], [7.845, 2.907, 6.721], [3.57, 3.458, 13.594], [0.513, 9.013, 10.717], [8.814, 4.104, 6.2], [8.344, 1.584, 5.885], [6.611, 7.559, 8.517], [1.002, 4.284, 5.804], [5.262, 9.753, 6.876], [1.362, 9.98, 6.684], [8.335, 0.04, 6.408], [10.143, 5.045, 6.298], [8.27, 10.308, 10.74], [5.351, 8.254, 6.252], [5.262, 6.597, 15.322], [0.877, 2.295, 12.275], [2.798, 0.661, 8.511], [0.812, 5.064, 10.349], [5.67, 0.508, 11.98], [2.588, 1.256, 10.899], [9.176, 7.733, 6.096], [5.084, 4.227, 7.038], [10.095, 8.07, 7.393], [2.203, 3.553, 6.63], [0.196, 9.522, 7.749], [6.27, 3.27, 6.47], [4.989, 9.603, 8.463], [3.529, 0.32, 9.924], [9.394, 0.018, 7.663], [8.897, 1.251, 10.416], [4.524, 4.734, 10.047], [2.123, 1.965, 6.325], [2.893, 6.659, 13.59], [7.222, 0.031, 11.954], [6.15, 4.223, 12.708], [6.756, 10.362, 6.747], [8.835, 9.25, 5.479], [3.699, 7.482, 12.433], [4.796, 9.827, 12.661], [10.26, 2.956, 9.12], [2.582, 0.539, 6.912], [6.294, 7.138, 6.97], [3.274, 9.318, 10.53], [7.734, 7.048, 6.289], [4.039, 5.937, 14.492], [8.087, 3.784, 10.718], [7.052, 4.802, 11.487], [5.981, 5.393, 10.415], [2.037, 5.671, 12.596], [9.404, 9.152, 10.936], [10.331, 5.324, 7.901], [4.253, 3.546, 11.102], [1.164, 7.558, 10.968], [8.756, 2.681, 9.692], [5.471, 1.831, 12.812], [3.7, 4.014, 6.222], [6.142, 8.82, 9.366], [3.965, 2.63, 18.587], [2.039, 7.709, 22.642], [5.536, 1.026, 24.17], [0.288, 1.34, 22.343], [5.535, 3.833, 24.108], [5.513, 5.171, 19.422], [9.039, 2.459, 22.637], [5.563, 1.292, 18.698], [9.011, 2.895, 20.467], [2.036, 1.026, 24.165], [3.93, 4.022, 20.029], [8.801, 7.59, 13.899], [5.54, 9.086, 24.116], [5.54, 7.71, 22.646], [5.553, 0.692, 16.746], [0.294, 7.61, 18.713], [3.789, 10.375, 23.741], [2.047, 7.824, 20.553], [0.29, 10.377, 23.739], [8.88, 7.98, 20.516], [3.788, 1.341, 22.35], [9.039, 6.274, 24.167], [5.534, 6.273, 24.169], [7.292, 9.118, 22.164], [2.305, 1.358, 18.734], [0.288, 6.593, 22.348], [8.955, 1.222, 18.911], [5.466, 7.949, 20.568], [2.037, 6.273, 24.163], [3.788, 6.593, 22.347], [2.035, 3.834, 24.102], [7.288, 6.594, 22.354], [1.884, 2.375, 16.94], [3.782, 3.863, 22.152], [0.286, 5.122, 23.732], [3.844, 10.53, 18.518], [0.288, 9.114, 22.161], [1.831, 10.306, 19.97], [0.476, 3.724, 20.1], [3.784, 5.123, 23.734], [5.537, 2.459, 22.64], [0.315, 2.083, 18.934], [4.726, 8.094, 15.842], [7.29, 10.376, 23.746], [5.64, 2.802, 20.508], [2.037, 2.458, 22.634], [7.163, 9.054, 20.04], [2.042, 9.084, 24.111], [9.037, 3.835, 24.106], [0.283, 3.864, 22.149], [2.574, 8.003, 16.473], [6.199, 9.416, 16.794], [10.587, 9.134, 19.986], [5.602, 10.459, 20.218], [7.286, 3.867, 22.154], [7.288, 1.344, 22.356], [9.04, 9.086, 24.119], [1.522, 6.382, 17.138], [7.347, 10.35, 18.324], [7.286, 5.124, 23.738], [7.296, 3.98, 19.904], [3.761, 9.119, 20.005], [8.965, 10.53, 20.411], [9.043, 1.027, 24.167], [9.937, 5.978, 17.678], [2.257, 2.628, 20.476], [7.879, 5.414, 18.448], [6.525, 7.961, 18.233], [2.268, 5.112, 19.632], [3.797, 9.117, 22.16], [3.334, 7.794, 18.407], [9.04, 7.712, 22.647], [8.448, 5.146, 14.607], [0.575, 2.851, 16.297], [1.927, 6.787, 19.037], [0.922, 3.32, 14.878], [9.018, 7.387, 16.401], [6.317, 6.195, 18.171], [6.488, 6.787, 14.209], [8.88, 8.387, 15.276], [10.08, 10.165, 18.119], [10.171, 1.573, 16.214], [2.403, 0.942, 13.455], [2.019, 2.74, 13.71], [1.671, 0.998, 12.114], [7.57, 9.172, 15.379], [0.968, 10.15, 11.838], [10.019, 9.374, 15.182], [10.356, 4.01, 16.993], [7.312, 2.502, 18.561], [1.821, 9.777, 16.63], [2.052, 7.586, 14.557], [7.905, 6.237, 13.812], [0.201, 10.364, 16.499], [5.704, 5.783, 16.594], [10.132, 5.296, 19.48]]}, "run_times": ["melt and quench of 2 cells with the learned potential PET-MAD, 64 runs (168 atoms): 2,604 to 7,128 s each on 4 vCPUs (AMD EPYC, Intel Xeon).", "r²SCAN relaxation, 127 runs (168 atoms): 114 to 1,436 s each on 16 vCPUs (AMD EPYC, Intel Xeon).", "HSE06 single point, 4 runs (168 atoms): 409 to 771 s each on 16 vCPUs (AMD EPYC, Intel Xeon)."]}